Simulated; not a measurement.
{"formula": "Cu11Sb3", "space_group": "Amm2", "property": "orbital make-up of the electronic states", "method": {"name": "r²SCAN, with Löwdin's projections of the states", "program": "our DFT code", "known_error": "In our tests on 61 crystals, our DFT code and VASP agreed within 0.05 eV on a centre and 1 point on a share nine times in ten, but another choice of orbitals often changes a share by 10 to 60% of itself, and typically moves a centre by 0.1 eV, or by 0.3 for an early metal's d and 0.7 for a metal's p."}, "notes": ["Our DFT code projects the states on free atoms' orbitals, made orthogonal by Löwdin's method, and our own script averages over energy, so counts and shares are approximate.", "A shell's centre is the mean energy of the middle 80% of its filled states, over all its element's atoms, and its marks are the means around their 10% and 90% points. Its count includes its share of the bonds, so a formally empty shell has one too.", "Energies are from the Fermi level, and states are counted down to −12 eV, or −17 for Sb 5s and Sb 5p. A shell may have gaps between its marks, so its centre is a mean and needn't be a level. Weight in a distant band can pull a mark far out, and the centre too.", "Densities of states are of both spins, and are converged to about 5%, except beside narrow peaks and in dips. Those at the Fermi level are averaged over about 0.1 eV, so beside a steep edge they take in its tail.", "The rest of the states lies in shells that aren't named, such as most elements' outer s, or in no orbital, as between the atoms. Most metals' empty p shells aren't projected on, so their neighbours' counts and shares take in part of that weight.", "These states are calculated without spin–orbit coupling, which would split Sb 5p."], "values": {"filled_shells": {"Cu 3d": {"electrons_per_atom": 9.8, "centre_eV": -3.33, "lower_mark_eV": -4.7, "upper_mark_eV": -2.2}, "Sb 5s": {"electrons_per_atom": 1.7, "centre_eV": -10.2, "lower_mark_eV": -12.2, "upper_mark_eV": -2.6}, "Sb 5p": {"electrons_per_atom": 4.0, "centre_eV": -4.54, "lower_mark_eV": -7.4, "upper_mark_eV": -0.9}}, "states_at_the_fermi_level_per_eV_per_atom": 0.21, "mean_states_per_eV_per_atom_in_ranges_from_the_fermi_level": {"−1.5 to 0 eV": 0.35, "−0.3 to 0 eV": 0.24, "0 to 0.3 eV": 0.21, "0 to 1.5 eV": 0.23}, "shares_at_the_fermi_level_percent": {"Sb 5p": 36, "Cu 3d": 26, "Sb 5s": 3, "the rest": 35}, "states_at_the_fermi_level_per_eV_per_atom_of_its_element": {"Cu 3d": 0.071, "Sb 5s": 0.033, "Sb 5p": 0.35}}, "structure": {"cell": {"a": 4.24, "b": 19.103, "c": 4.833}, "sites": [["Cu", "2a", 0, 0, 0], ["Cu", "4d", 0, 0.0738, 0.4439], ["Cu", "4d", 0, 0.2137, 0.4561], ["Cu", "4e", 0.5, 0.0729, 0.1441], ["Cu", "4e", 0.5, 0.1473, 0.594], ["Cu", "4e", 0.5, 0.2206, 0.1479], ["Sb", "2b", 0.5, 0, 0.6304], ["Sb", "4d", 0, 0.1467, 0.955]], "relaxed_in": "r²SCAN", "starting_structure": "a calculated one from the Materials Project"}, "ground_state": {"method": "r²SCAN", "program": "our DFT code", "energy_above_hull_meV_per_atom": 86, "magnetic_order": "none"}, "notes_on_the_results": {"notes": ["Within 1.5 eV of the Fermi level the density of states, per eV and atom and averaged over about 0.1 eV, is highest (0.52) at the lower end of that range. Within 1.5 eV of the Fermi level it is lowest (0.15) at +0.40 eV."]}, "run_times": {"this_property": ["Our DFT code, r²SCAN single point with density of states (14 atoms, 576 k-points, 3,136-point k-mesh for the density of states): 3.1 min on 16 vCPUs (AMD EPYC)."]}}